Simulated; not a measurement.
{"formula": "Ca3Ni2Zn2As4", "space_group": "P-3m1", "property": "magnetic ground state among collinear orders", "method": {"name": "r²SCAN", "program": "dft", "known_error": "On metals of V to Ni other than oxides and halides in our tests, it told rightly whether a magnet has a net moment or is an antiferromagnet in 82 of 96, made strong magnets' net moments 14% too large on average, and gave moments to 13 of 22 that have no magnetic order. Its competing phases and elements may have used any of our builds. Put on one zero, their energies agreed within 0.13 meV per atom in nine of ten, but about one magnetic run in fifty ended in another state."}, "notes": ["The moments are spins alone, and a site's is that within a sphere whose radius is about 0.4 of its atom's shortest bond.", "Moments that are too large can reverse the polarisation's sign, as they do in iron.", "In our tests r²SCAN made most magnetic metals' net moments too large, a few by over half. A weak moment can be several times too large, and even a large one may not be real."], "caution": "Some of these results are doubtful; see the notes after them.", "structure": {"cell": {"a": 4.053, "c": 15.365}, "sites": [["Ca", "1a", 0, 0, 0], ["Ca", "2c", 0, 0, 0.2691], ["Ni", "2d", "1/3", "2/3", 0.1351], ["Zn", "2d", "1/3", "2/3", 0.5588], ["As", "2d", "1/3", "2/3", 0.3893], ["As", "2d", "1/3", "2/3", 0.8649]], "relaxed_in": "r²SCAN", "starting_structure": "a calculated one from the Alexandria database"}, "values": {"magnetic_order": "ferromagnetic", "kind_of_order_is_decided_in_this_method": false, "net_moment_μB_per_formula_unit": 0.5, "magnetisation_T": 0.027, "site_moments_μB": {"Ni": 0.21}, "spin_polarisation_at_fermi_level_percent": -46, "list_of_orders": [{"order": "spins opposed in all of the Ni–Ni pairs at 11.46 Å", "energy_meV_per_magnetic_atom": -0.1}, {"order": "parallel spins", "energy_meV_per_magnetic_atom": 0}, {"order": "no moments", "energy_meV_per_magnetic_atom": 4.0}]}, "ground_state": {"method": "r²SCAN", "program": "dft", "energy_above_hull_meV_per_atom": 45}, "notes_on_the_results": {"notes": ["By their coarse meshes of k-points, the list's energies can be several meV off.", "The polarisation is averaged over about 0.1 eV, and is negative since it favours the minority spin.", "The magnetic order is undecided, since the lowest states are too close to rank with confidence. One of them has opposed spins and no net moment, and the values are for another. DFT often gives a metal weak moments that the real one lacks, so this one's may not be real.", "No state is clearly lower than this one, of those found from ten collinear starts. The list's distances and energies, per Ni, are from rougher runs with fewer k-points, on the structure relaxed from parallel spins. With the full k-points, and relaxed only where that promised a gain, the best other state lies within 0.1 meV per Ni of it. One rougher run, whose opposed spins are slight within the atomic spheres, ended 2.6 meV per Ni above parallel spins, and isn't counted among the other states."]}}